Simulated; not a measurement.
{"formula": "BaI4", "space_group": "P-1", "property": "electric field gradients and quadrupole couplings", "method": {"name": "r²SCAN+rVV10", "program": "dft", "known_error": "In our tests on 74 crystals, 83 quadrupole couplings of various elements lay typically 10% from the measured ones, and within 25% four times in five, though small ones can be far off."}, "notes": ["The gradients are for atoms at rest. Vzz is the tensor's principal value of largest size. A coupling is the size of eQVzz/h, for the isotope's tabulated quadrupole moment Q (Stone, IAEA, INDC(NDS)-0833, 2021). A site's number counts its element's sites in the structure's order.", "Spin–orbit coupling is left out, which can move the gradients at and beside I. In our tests it moved some heavy elements' by next to nothing, and Bi's in Bi₂Se₃ by over half.", "The remaining notes are on the crystal's structure and ground state.", "The gap of a halide in r²SCAN+rVV10 is typically 25 to 35% too narrow, by our tests.", "With spin–orbit coupling a gap in r²SCAN+rVV10 is usually too narrow, so it needn't be nearer the real one than the gap without."], "caution": "Some of these results are doubtful; see the notes after them.", "values": {"sites": {"Ba": {"Vzz_1e21_V_per_m2": 4.62, "asymmetry": 0.67, "isotope": "137Ba", "quadrupole_coupling_size_MHz": 26.4, "highest_NQR_line_MHz": 14.1}, "I1": {"Vzz_1e21_V_per_m2": 136, "asymmetry": 0.1, "Vzz_axis": "towards a neighbouring I", "isotope": "127I", "quadrupole_coupling_size_MHz": 2264, "highest_NQR_line_MHz": 678}, "I2": {"Vzz_1e21_V_per_m2": 47.6, "asymmetry": 0.25, "Vzz_axis": "towards a neighbouring I", "isotope": "127I", "quadrupole_coupling_size_MHz": 793, "highest_NQR_line_MHz": 235}, "I3": {"Vzz_1e21_V_per_m2": -8.88, "asymmetry": 0.87, "Vzz_axis": "at 76° to its shortest bond (to Ba)", "isotope": "127I", "quadrupole_coupling_size_MHz": 148, "highest_NQR_line_MHz": 39.9}, "I4": {"Vzz_1e21_V_per_m2": 86.1, "asymmetry": 0.15, "Vzz_axis": "towards a neighbouring I", "isotope": "127I", "quadrupole_coupling_size_MHz": 1432, "highest_NQR_line_MHz": 428}}}, "structure": {"cell": {"a": 5.938, "b": 8.326, "c": 9.217, "alpha": 108.92, "beta": 97.39, "gamma": 92.62}, "sites": [["Ba", "2i", 0.2521, 0.3332, 0.1433], ["I", "2i", 0.0657, 0.8975, 0.6707], ["I", "2i", 0.2577, 0.9034, 0.1208], ["I", "2i", 0.222, 0.436, 0.8031], ["I", "2i", 0.3964, 0.7184, 0.5014]], "relaxed_in": "r²SCAN+rVV10", "starting_structure": "a calculated one from the Open Quantum Materials Database"}, "ground_state": {"method": "r²SCAN+rVV10", "program": "dft", "energy_above_hull_meV_per_atom": 29, "magnetic_order": "none"}, "notes_on_the_results": {"notes": ["By Löwdin's projections, I1's p orbital along the axis of Vzz holds 1.09 electrons, and the two across it 1.92 each on average; I2's p orbital along the axis of Vzz holds 1.55 electrons, and the two across it 1.86 each on average; I4's p orbital along the axis of Vzz holds 1.33 electrons, and the two across it 1.90 each on average. These counts move charge from anions to cations, so they compare only between sites with like neighbours, and to about 0.03 electron. In our tests such counts followed large changes of a gradient, but not always those of about 10%.", "Where the asymmetry is near 1, Vzz's sign and axis say little.", "The remaining notes are on the crystal's structure and ground state.", "The crystal's relaxation moved far from the starting structure."]}, "run_times": {"this_property": ["r²SCAN+rVV10 single point with electric field gradients (10 atoms, 112 k-points): 31 s on 16 vCPUs (Intel Xeon).", "r²SCAN+rVV10 single point (10 atoms, 112 k-points): 27 s on 16 vCPUs (Intel Xeon).", "Together these used 15 vCPU-minutes."]}}